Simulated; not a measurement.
{"formula": "Cu3Au", "space_group": "Pm-3m", "property": "sound speeds, the Debye temperature, and rough estimates of the thermal conductivity", "method": {"name": "Christoffel's equation for sound, starting from the crystal as relaxed in vdW-DF3-opt2", "program": "VASP 6.6.1", "run_in": "vdW-DF3-opt2", "by_quantity": ["Debye temperature, longitudinal speed of sound, transverse speed of sound: vdW-DF3-opt2, from the elastic constants"], "in_general": "The elastic constants, from strained cells in the ground state's own method, give the speeds and the Debye temperature. Cahill's model gives the conductivity of a glass, and Slack's formula a rough one for the crystal, with no scattering calculated and the anharmonicity guessed from Poisson's ratio. In our test on 51 measured crystals, with r²SCAN's elastic constants, Slack's was typically off by a factor of 2.6, either way. The ground state's own program gives the stresses. Our own scripts fit the elastic constants to them, and apply the published formulas."}, "structure": {"cell": {"a": 3.753}, "sites": [["Cu", "3c", 0, 0.5, 0.5], ["Au", "1a", 0, 0, 0]], "relaxed_in": "vdW-DF3-opt2", "starting_structure": "a measured one from the Crystallography Open Database"}, "values": {"longitudinal_sound_speed_of_a_polycrystal_in_km/s": 4.2, "shear_sound_speed_of_a_polycrystal_in_km/s": 1.98, "Debye_mean_of_the_sound_speeds_in_km/s": 2.2, "highest_sound_speed_in_any_direction_in_km/s": 4.46, "lowest_sound_speed_in_any_direction_in_km/s": 1.52, "acoustic_impedance_of_a_polycrystal_in_MRayl": 51.2, "Debye_temperature_from_the_elastic_constants_in_K": 278, "least_lattice_thermal_conductivity_at_300_K_by_Cahill's_model_in_W/(m_K)": 0.75, "lattice_thermal_conductivity_at_300_K_by_Slack's_formula_in_W/(m_K)": null}, "notes_on_the_results": {"notes": ["Sound, from the elastic constants by VASP's vdW-DF3-opt2: in a polycrystal 4.20 km/s lengthwise and 1.98 in shear, from a bulk modulus of 151 GPa, a shear modulus of 47.8 GPa and a density of 12.18 g/cm³. Its acoustic impedance is 51.2 MRayl.", "The three waves' speeds in km/s are 3.94, 2.37 and 2.37 along a. Over all directions they range from 1.52 to 4.46.", "Debye temperature: 278 K, from a mean speed of 2.20 km/s, which is over the single crystal's directions and weights the slowest waves most.", "Cahill's model gives 0.75 W/(m K) at 300 K for the conductivity that its lattice would have as a glass, which is roughly the least that it could have.", "In vdW-DF3-opt2 it is a metal, whose electrons carry and scatter heat, so Slack's estimate is left out."]}, "run_times": {"this_calculation": ["The learned potential PET-OMat, finite-difference Hessian to precondition DFT's relaxation, 2 runs (4 atoms): 1 s each on 4 vCPUs (AMD EPYC).", "VASP, vdW-DF3-opt2 relaxation in a fixed cell for the elastic constants, 2 runs (4 atoms, 20×20×20 k-mesh, 1 step): 4.8 to 6.4 min each on 16 vCPUs.", "Together these used 3.0 vCPU-hours."]}}